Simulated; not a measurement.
{"material": "amorphous Zr₆₆Hf₃₄ oxide", "nominal_atomic_percent": {"Hf": 11.33, "O": 66.67, "Zr": 22.0}, "how_its_cells_were_made": "The learned potential PET-MAD-S 1.6 cooled 6 melts of about 100 atoms (starting temperature 4300 to 4500 K) at 94 to 99 K/ps, with its pressure corrected to DFT's, to 45% of their starting temperature, and then to 300 K in a few ps. VASP, in r²SCAN+rVV10 without spin, then relaxed each glass's atoms and volume at 0 K. Springs kept the hot anions from pairing. So fast a quench leaves more disorder than a real glass has, and the composition may really crystallise or unmix.", "cell": "Number 3 of 6. One cell's values scatter about the glass's.", "atoms_in_the_cell": {"Hf": 11, "O": 66, "Zr": 22}, "structure": {"method": "A learned potential's quench, last relaxed in r²SCAN+rVV10 by our DFT code.", "cubic_cell_side_angstrom": 10.609, "positions_angstrom": {"Hf": [[4.87, 6.34, 2.1], [1.88, 3.87, 1.99], [10.1, 6.11, 2.12], [10.13, 4.4, 5.17], [4.61, 4.36, 9.65], [10.04, 2.51, 8.72], [4.76, 1.19, 7.68], [7.03, 8.95, 2.42], [2.98, 9.46, 5.67], [0.67, 7.35, 6.94], [4.4, 0.66, 2.86]], "O": [[0.07, 2.21, 3.66], [9.81, 0.54, 1.71], [1.64, 0.24, 6.51], [1.32, 6.59, 8.75], [3.31, 6.81, 0.51], [8.02, 9.19, 4.25], [6.16, 3.13, 10.07], [6.03, 4.43, 5.59], [4.99, 7.46, 8.61], [2.8, 10.46, 3.95], [3.63, 7.67, 3.06], [5.51, 9.76, 3.65], [1.37, 8.12, 5.04], [7.53, 9.82, 6.69], [3.32, 0.27, 8.94], [8.55, 1.4, 9.66], [1.07, 5.64, 6.04], [0.75, 4.79, 3.51], [3.13, 2.42, 3.16], [9.47, 6.45, 4.18], [9.82, 8.52, 6.13], [1.41, 2.1, 1.22], [6.55, 1.92, 6.91], [9.94, 0.69, 7.59], [3.68, 7.45, 5.76], [0.68, 9.33, 2.16], [3.72, 2.75, 8.77], [8.57, 3.74, 4.03], [9.32, 3.03, 6.79], [1.02, 3.0, 5.91], [8.98, 8.11, 2.2], [4.84, 1.33, 0.95], [0.33, 4.73, 0.85], [4.7, 10.38, 6.28], [8.23, 5.33, 2.06], [8.85, 4.06, 9.34], [7.77, 9.45, 0.23], [3.31, 5.1, 2.94], [10.51, 7.23, 0.39], [7.14, 0.49, 2.25], [1.97, 8.96, 10.2], [1.09, 1.49, 9.43], [7.63, 8.27, 8.5], [8.4, 5.32, 6.06], [3.82, 2.54, 6.29], [6.46, 7.01, 5.78], [8.45, 1.17, 4.84], [2.86, 10.56, 1.47], [5.59, 8.22, 1.06], [1.19, 7.1, 2.73], [6.2, 0.36, 9.09], [0.8, 4.03, 8.55], [8.18, 6.34, 10.22], [7.93, 2.76, 1.31], [9.6, 6.64, 7.84], [0.11, 10.43, 4.35], [3.29, 3.74, 0.47], [3.5, 5.38, 8.21], [5.54, 1.77, 4.16], [10.07, 9.47, 9.24], [6.13, 4.98, 8.17], [5.73, 5.64, 0.3], [6.47, 7.07, 3.11], [2.2, 8.64, 7.56], [5.73, 4.62, 3.05], [3.47, 4.93, 5.56]], "Zr": [[6.72, 0.13, 5.12], [7.36, 5.47, 4.09], [7.34, 3.77, 7.04], [6.56, 7.55, 10.0], [2.42, 3.82, 7.13], [8.16, 10.32, 8.52], [4.93, 6.11, 6.68], [6.82, 1.26, 0.3], [2.4, 8.41, 1.58], [1.26, 10.33, 8.49], [7.54, 4.49, 0.33], [1.15, 0.66, 2.69], [8.12, 7.62, 6.69], [8.74, 1.86, 2.92], [10.48, 1.27, 5.7], [4.46, 3.5, 4.35], [3.02, 7.49, 9.22], [9.83, 9.24, 0.62], [2.36, 6.39, 4.32], [2.97, 1.6, 10.54], [10.04, 8.58, 4.02], [10.28, 5.72, 9.55]]}}, "density": {"method": "The volume that VASP's r²SCAN+rVV10 gave after the learned potential's quench.", "known_error": "It was 4% from the measured density (root mean square) in 45 oxide glasses and dense films.", "g_per_cm3": 6.99}, "thermal_conductivity": {"method": "Calculated by the harmonic theory of Allen and Feldman, in r²SCAN+rVV10 without spin, by our plane-wave PAW DFT code. That relaxed the cell's atoms again at its volume, to 0.003 eV/Å, and found its force constants by perturbation theory, at 500 eV and Γ. They were interpolated to 4×4×4 wavevectors, with the long-ranged forces of the Born charges. A mode's diffusivity sums its couplings to the others by the heat flux, and we gave that sum's delta function a Gaussian's standard deviation of 1.2 meV, which is four spacings of the lower half of the modes. The modes have Bose–Einstein statistics, and the structure is frozen at every temperature. Anharmonicity, the long free paths of sound waves, any electrons' heat and a film's interfaces are left out.", "known_error": "It usually reads low, and it failed its check on films. For about 55 bulk oxide glasses at room temperature, it gave a median 0.8 of the measured value, and 0.65 to 1.1 for eight in ten. About a quarter of those were measured as diffusivities, which we multiplied by our own heat capacities. For 19 oxide and nitride films the median was 0.8 too, but that range was 0.5 to 1.6, and it predicted the changes between one laboratory's films no better than assuming none. In–Zn and In–Ga–Zn oxides read 0.45 to 0.75, and no oxide of Hf or Zr could be checked. Other temperatures are nearly unchecked, and the cold values can be much lower still, as Si₃N₄'s was at 100 K.", "at_300_k_w_per_m_k": 0.988, "along_x_y_and_z_at_300_k_w_per_m_k": [0.992, 0.959, 1.01], "by_temperature_w_per_m_k": {"100 K": 0.458, "150 K": 0.662, "200 K": 0.811, "250 K": 0.915, "300 K": 0.988, "400 K": 1.08, "500 K": 1.12, "600 K": 1.15}}, "dielectric_response": {"method": "Perturbation theory in r²SCAN+rVV10 by our DFT code, on a shifted 2×2×2 mesh, with the ions' part from the harmonic modes at Γ. One soft mode can dominate that part in a cell.", "known_error": "These weren't themselves checked against measurements. In 356 oxide cells both constants were a median 2% above those of a method in VASP, whose static constant erred by about 25% against measured oxides. That one was 1.6 to 1.8 times too high for five of nine films with much La or Zr, and only 0.4 to 0.6 of the four highest measured constants, those of Nb₂O₅, SrTa₂O₆, LaLuO₃ and a bismuth borate.", "electronic_dielectric_constant": 4.75, "static_dielectric_constant": 23.0, "mean_born_charges_e": {"Hf": 5.1, "O": -2.58, "Zr": 5.2}}, "run_times": ["r²SCAN+rVV10 relaxation, perturbation theory with a field and Allen–Feldman sums in our DFT code (99 atoms): 606 s on 16 vCPUs (AMD EPYC)."]}